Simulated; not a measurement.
{"formula": "Pu3Br7Cl", "space_group": "P3m1", "property": "Bader charges", "method": {"name": "r²SCAN+rVV10, with Bader's analysis of the density", "program": "our DFT code", "known_error": "In our tests on over 100 crystals, our DFT code's and VASP's mean charges of an element differed by 0.01 e in the median, and by about 0.3 e at most, in perchlorates, where our DFT code's match a calculation with all the electrons."}, "notes": ["A Bader charge is not an oxidation state: in a salt it's usually smaller, and in an alloy it also counts how the atoms share the space.", "Our own script averages the atoms' charges, and gives any maximum of the density on a bond between two like atoms of a non-metal or metalloid to those atoms.", "Electrons between the atoms, as in an electride, count as an atom's unless the density has a maximum there.", "The values leave out spin–orbit coupling.", "The remaining notes are on the crystal's structure and ground state.", "A partly filled 5f shell has several states in r²SCAN, and a calculation can end in one that is up to 0.1 eV per atom above the lowest, with another gap and another ranking of the magnetic orders. In our tests, r²SCAN's volumes for metals with moments on plutonium ran from 6% too small to 10% too large. In our tests, r²SCAN put plutonium's dihalides, Pu₂Cl₅ and Pu₂Br₅ 50 to 150 meV per atom below mixtures of the metal and the trihalide. That is doubtful, since a study of the phase diagram of Pu and PuCl₃ found no lower chloride (Los Alamos report LADC-5728).", "The ground state's moments on plutonium are the spins alone, without the orbital moments that spin–orbit coupling brings. The real moments on plutonium, and their order, may be quite different, and in many such metals they vanish.", "Without a U, r²SCAN+rVV10 can turn an insulating oxide or halide with moments into a metal.", "r²SCAN+rVV10 can give a metal moments that are too large, or that the real one lacks, and can choose the wrong order."], "caution": "The crystal's structure or ground state is in some doubt; see the notes after the results.", "structure": {"cell": {"a": 8.574, "c": 6.144}, "sites": [["Pu", "3d", 0.1681, 0.8319, 0], ["Br", "1a", 0, 0, 0.2626], ["Br", "3d", 0.4934, 0.5066, 0.2597], ["Br", "3d", 0.8372, 0.1628, 0.7511], ["Cl", "1b", "1/3", "2/3", 0.7692]], "relaxed_in": "r²SCAN+rVV10", "starting_structure": "a calculated one from the Alexandria database"}, "values": {"mean_charges_e": {"Pu": 1.81, "Br": -0.67, "Cl": -0.73}, "mean_basin_volumes_Å3": {"Pu": 22.3, "Br": 40.8, "Cl": 32.0}}, "ground_state": {"method": "r²SCAN+rVV10", "program": "our DFT code", "energy_above_hull_meV_per_atom": 67, "magnetic_order": "ferromagnetic", "kind_of_order_is_decided_in_this_method": false}, "notes_on_the_results": {"notes": ["The remaining notes are on the crystal's structure and ground state.", "The magnetic order is undecided, since an order that lay near or below parallel spins in rougher runs has no final run on this structure.", "A distortion to a lower symmetry strains the crystal by up to 0.5% and shifts atoms by up to 0.03 Å, which is averaged out in the structure that is given.", "The ground state's Fermi level lies about 0.1 eV above a gap of about 0.4 eV, with 1 electron between them for every 11 atoms. DFT can miss strong correlation in the 5f bands of plutonium, so the real states at the Fermi level may be quite different."]}, "run_times": {"this_property": ["Our DFT code, r²SCAN+rVV10 single point with Bader charges (22 atoms, 144 k-points, spin-polarised): 13 min on 32 vCPUs (Intel Xeon)."]}}